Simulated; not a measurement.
{"formula": "LuCoO2", "space_group": "R-3m", "property": "magnetic ordering temperature, exchange couplings and magnons", "method": {"name": "r²SCAN+U (U = 2.3 eV on Co) fit to collinear orders' energies, with a classical Monte Carlo", "program": "The DFT code and UppASD 6.0.2", "known_error": "On oxides and fluorides with a U it was mostly too low, and came within a quarter of the measured ordering temperature for 7 of 9 in our first test but only 1 of 11 in a second, where it gave 0.1 to 2 times the measured one, and it was far too high for a ferromagnetic iodide."}, "notes": ["These values belong to the calculated collinear order, which may well not be the real one, and another order would have others.", "The couplings are from the energies of collinear orders, with the relaxed crystal held. 16 runs were made, in cells of up to 16 atoms. The k-meshes have 40 to 100 points.", "The model leaves out anisotropy, which can hold a collinear order against a small gain.", "The Curie–Weiss temperature is much rougher than an ordering temperature, and can have the wrong sign where couplings compete.", "A coupling's neighbours are the number of such pairs that an atom of its first site has, on average.", "With the same couplings, quantum spins S would have mean-field and Curie–Weiss temperatures (S + 1)/S times as large as these classical ones.", "With a U the couplings and magnons may still be too strong. Classical spins order too low, which can hide that in the temperature.", "The remaining notes are on the crystal's structure and ground state.", "In our tests on oxides, the gap in r²SCAN with a U missed measured ones by 0.5 eV on average, and was about as often too wide as too narrow.", "r²SCAN+U can choose the wrong magnetic order, or give one to a crystal that really has none."], "caution": "Some of these results are doubtful; see the notes after them.", "structure": {"cell": {"a": 3.444, "c": 17.181}, "sites": [["Lu", "3a", 0, 0, 0], ["Co", "3b", 0, 0, 0.5], ["O", "6c", 0, 0, 0.3924]], "relaxed_in": "r²SCAN+U (U = 2.3 eV on Co)", "starting_structure": "a calculated one from the Alexandria database"}, "values": {"neel_temperature_K": null, "mean_field_temperature_K": null, "curie_weiss_temperature_K": -66, "model_keeps_the_order": false, "magnon_bandwidth_meV": null, "mean_spins_with_what_they_induce_μB": {"Co": 2.0}, "chief_couplings": [{"pair": "Co–Co", "distance_Å": 3.44, "neighbours": 6, "spins": "67% opposed", "J_meV": -2.47}, {"pair": "Co–Co", "distance_Å": 5.96, "neighbours": 6, "spins": "67% opposed", "J_meV": -0.3}, {"pair": "Co–Co", "distance_Å": 6.06, "neighbours": 6, "spins": "33% opposed", "J_meV": 0.02}, {"pair": "Co–Co", "distance_Å": 6.89, "neighbours": 6, "spins": "parallel", "J_meV": -0.04}, {"pair": "Co–Co", "distance_Å": 6.97, "neighbours": 6, "spins": "opposed", "J_meV": -0.05}]}, "ground_state": {"method": "r²SCAN+U", "program": "dft", "energy_above_hull_meV_per_atom": 227, "magnetic_order": "antiferromagnetic"}, "notes_on_the_results": {"notes": ["They are fitted to E = −Σ J e·e over pairs of unit vectors, so a positive J favours parallel spins. There are 5 couplings, out to 7.0 Å, which take in those of longer bonds. The fit misses the energies by 0.02 meV per spin, where those energies span 11 meV per spin.", "All of one atom's couplings add up to: Co +5.64 meV. In such a sum each counts as positive where it favours this order. In the model, parallel spins lie 11 meV per spin above this order, with the structure held.", "Cooled in UppASD, the model ends in a spiral or canted state, 0.07 meV per spin below this order. That gain is 2.4% of the cooled state's energy. In that state the Co–Co pairs at 3.44 Å that are parallel in this order have a mean cosine of −0.31, and the Co–Co pairs at 3.44 Å that are opposed in this order have a mean cosine of −0.59.", "In a classical Monte Carlo (UppASD) the cooled state orders at 4.0 K, against 22 K in mean field. Since that state isn't the collinear order that was calculated, neither of its temperatures is given as a value.", "The remaining notes are on the crystal's structure and ground state.", "The lowest calculated mixture of competing phases rests on the fitted energy of Co, with which that metal's compounds are usually off by 0.1 eV for each of its atoms, and seldom by over 0.3. Alloys and other metal-rich compounds of Co are left out in r²SCAN+U, and one of them might lower the mixture."]}, "run_times": {"this_property": ["r²SCAN+U single point, 16 runs (spin-polarised): from 7 s (8 atoms, 100 k-points) to 43 s (16 atoms, 48 k-points) on 4 vCPUs (Intel Xeon), summing to 6.8 min.", "UppASD, classical Heisenberg Monte Carlo temperature scan with the model's ground state (2 spins and 30 couplings per cell, supercells of some thousands of spins): 33 s on 16 vCPUs (AMD EPYC).", "Together these used 36 vCPU-minutes."]}}